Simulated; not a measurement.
{"formula": "MgZnF4", "space_group": "Pnc2", "property": "relaxed structure and formation energy", "method": {"name": "r²SCAN", "program": "our DFT code", "known_error": "On oxides and halides in our tests, it missed measured formation enthalpies by 0.07 eV per atom and volumes by 1% on average. Its competing phases and elements may have used any of our builds. Put on one zero, their energies agreed within 0.13 meV per atom in nine of ten, but about one magnetic run in fifty ended in another state."}, "notes": ["A learned potential took the relaxation's first steps, and DFT finished it. No distortion of lower symmetry was looked for, except any that an order of spins or orbitals brings, so the crystal may be unstable against one.", "The hull is built from a list of measured and predicted phases of these elements, in the same method. Most of those were relaxed by a learned potential and then loosely by DFT, which in a few left the potential's cell as it was.", "A label such as F1 counts that element's sites, in the structure's order.", "The formation energy is relative to hcp Mg, hcp Zn and F₂ molecules.", "The gap of a halide in r²SCAN is typically 25 to 35% too narrow, by our tests."], "structure": {"cell": {"a": 5.096, "b": 4.63, "c": 5.606}, "sites": [["Mg", "2a", 0, 0, 0], ["Zn", "2b", 0.5, 0, 0.3183], ["F", "4c", 0.1631, 0.2331, 0.2685], ["F", "4c", 0.3268, 0.7276, 0.5407]], "relaxed_in": "r²SCAN", "before_relaxation": {"source": "a calculated one from the Alexandria database", "space_group": "Pnc2", "cell": {"a": 5.19, "b": 4.71, "c": 5.699}, "sites": [["Mg", "2a", 0, 0, 0], ["Zn", "2b", 0.5, 0, 0.3184], ["F", "4c", 0.1615, 0.2321, 0.2694], ["F", "4c", 0.3267, 0.7264, 0.5406]]}}, "values": {"formation_energy_eV_per_atom": -3.207, "energy_above_hull_meV_per_atom": 6, "cohesive_energy_eV_per_atom": 4.32, "band_gap_eV": 5.52, "gap_is_direct": false, "least_direct_gap_eV": 5.53, "density_g_per_cm3": 4.16, "volume_Å3_per_atom": 11.02, "magnetic_order": "none", "dimensions_of_bonding": 3, "is_polar": true, "nearest_neighbours_Å": {"Mg–F": 1.98, "Zn–F": 1.98}, "neighbours": {"Mg": "6 F (4 at 1.98 and 2 at 2.03 Å) [MgF₆ octahedron, angles 82 to 98°]", "Zn": "6 F (2 at 1.98, 2 at 2.05 and 2 at 2.08 Å) [ZnF₆ octahedron, angles 79 to 102°]", "F1": "2 Mg at 1.98 and 2.03 Å and 1 Zn at 2.05 Å", "F2": "2 Zn at 1.98 and 2.08 Å and 1 Mg at 1.98 Å"}, "shortest_distances_of_other_pairs_Å": {"Mg–Zn": 3.11, "Mg–Mg": 3.64, "Zn–Zn": 3.64}, "lowest_mixture_of_other_formulas": [{"formula": "MgF2", "space_group": "P4_2/mnm", "share_of_atoms": 0.5, "formation_energy_eV_per_atom": -3.835, "structure_is_from": "the Materials Project"}, {"formula": "ZnF2", "space_group": "P4_2/mnm", "share_of_atoms": 0.5, "formation_energy_eV_per_atom": -2.591, "structure_is_from": "the Materials Project"}], "energy_above_that_mixture_meV_per_atom": 6}, "repeats": [{"of": "relaxation and ground state", "report": ["VASP relaxed MgZnF₄ again in r²SCAN, from our DFT code's structure but with its own starting spins, with VASP's own PAW files and energies of the elements. Our DFT code's values are in brackets.", "It has space group Pnc2, with a = 5.095 Å (5.096 Å), b = 4.623 Å (4.630 Å), c = 5.602 Å (5.606 Å), and no atom shifted by more than 0.006 Å within the cell.", "Formation energy: −3.222 eV per atom (−3.207).", "Volume: 11.00 Å³ per atom (11.02).", "Gap: 5.52 eV (5.52)."], "run_times": {"this_calculation": ["The learned potential PET-OMat, finite-difference Hessian to precondition DFT's relaxation (12 atoms): 11 s on 4 vCPUs (AMD EPYC)."]}}], "notes_on_the_results": {"notes": ["Through its 6 F, Mg shares edges with 2 Zn, and corners with 4 Mg (Mg–F–Mg 130°) and 4 Zn. Through its 6 F, Zn shares edges with 2 Mg, and corners with 4 Mg and 4 Zn (Zn–F–Zn 127°).", "Learned potentials relaxed some other structures of this formula and put them higher, and DFT didn't calculate them. The nearest is in space group I4_1/a, and is estimated to lie about 80 meV per atom higher.", "The relaxed crystal is itself among the listed phases, one from Alexandria.", "No moments survive from a start with parallel spins.", "The band gap is indirect, from the zone-boundary point k = (0.5, 0, 0) to Γ. The least direct gap lies at Γ. Here k is in the reciprocal axes of the conventional cell."]}, "run_times": {"relaxation_and_ground_state": ["The learned potential PET-MAD, first guess at the structure, which DFT may not use (12 atoms): 10 s on 4 vCPUs (Intel Xeon).", "Our DFT code, r²SCAN single point, 2 runs (12 atoms): 11 s (300 k-points) and 12 s (72 k-points, spin-polarised) on 4 vCPUs (AMD EPYC).", "Our DFT code, r²SCAN relaxation (12 atoms, 72 k-points, 5 steps): 14 s on 4 vCPUs (AMD EPYC).", "Our DFT code, r²SCAN single point with band energies, 2 runs (12 atoms, 72 k-points): 10 s (bands at 8 k-points) and 17 s (bands at 115 k-points) on 4 vCPUs (AMD EPYC).", "Together these used 4.9 vCPU-minutes."]}}